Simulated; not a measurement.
{"formula": "Zn2Te3O8", "space_group": "C2/c", "property": "point defect", "of": {"defect": "C on O's site", "site": ["O", "8f", 0.2355, 0.5179, 0.4624]}, "method": {"name": "r²SCAN supercell at one k-point, searched from several starting structures in PBEsol, relaxed in VASP, given its energies by single points in our DFT code, corrected for its size, and set against HSE06's band edges", "program": "VASP 6.6.1 for the supercells' structures, with our DFT code for their energies, our DFT code for the band edges and the permittivity, and pydefect 0.10.1 for the correction", "known_error": "Twenty-four acceptors' levels were 0.26 eV from measured ones on average, and mostly too deep; formation energies were 0.5 eV off for Schottky and Frenkel pairs, nearly all in halides, and a like calculation of neutral oxygen vacancies was 0.8 eV off. All those tests but the oxygen vacancies' had VASP's energies for the supercells, and not our DFT code's. The cells weren't relaxed again in our DFT code, which would usually change the energies only slightly. A capture's relaxation and emission peak are more sensitive to that."}, "notes": ["The remaining notes are on the crystal's structure and ground state.", "The gap in r²SCAN is typically 20 to 30% too narrow, by our tests."], "structure": {"cell": {"a": 12.696, "b": 5.192, "c": 11.833, "beta": 99.71}, "sites": [["Zn", "8f", 0.2275, 0.2197, 0.3427], ["Te", "4e", 0, 0.8664, 0.25], ["Te", "8f", 0.1368, 0.2035, 0.0534], ["O", "8f", 0.0815, 0.0908, 0.3545], ["O", "8f", 0.1133, 0.1037, 0.6411], ["O", "8f", 0.1971, 0.388, 0.1863], ["O", "8f", 0.2355, 0.5179, 0.4624]], "relaxed_in": "r²SCAN", "starting_structure": "a measured one from the Crystallography Open Database"}, "values": {"host_band_gap_eV": 4.75, "stable_charges": null, "transition_levels": [{"charges": "+4/+2", "above_valence_band_eV": 1.63, "below_conduction_band_eV": 3.12}, {"charges": "+2/0", "above_valence_band_eV": null, "below_conduction_band_eV": null}, {"charges": "0/-2", "above_valence_band_eV": 2.58, "below_conduction_band_eV": 2.17}], "formation_energy_with_fermi_level_at_valence_band_top_eV": {"+4": -2.51, "+3": -0.36, "+2": null, "+1": 3.39, "0": 5.87, "-1": 8.47, "-2": 11.04}, "formation_energy_with_fermi_level_in_mid_gap_eV": 5.5, "growth_for_these_energies": {"favours_the_defect": "most", "chemical_potentials_from_elements_at_0_K_eV": {"C": -1.14, "O": -1.59}, "in_equilibrium_with": ["elemental Te", "solid ZnCO₃ from the Materials Project"]}}, "ground_state": {"method": "r²SCAN", "program": "our DFT code", "energy_above_hull_meV_per_atom": 0, "magnetic_order": "none"}, "notes_on_the_results": {"notes": ["Charges from +4 to −2 were calculated, in a supercell of 78 atoms whose images lie 10.0 Å apart. There, at one mean-value k-point, away from Γ, VASP relaxed 26 defect structures with PBEsol, and then, with r²SCAN, the best at each charge that the defect held. A relaxation stops, often at its first step in the second functional, once it is predicted to gain under 4 meV more in the first or 8 meV in the second, and that gain is counted. One that runs out of steps may have up to 50 meV left. The size correction (after Kumagai and Oba) uses a static permittivity of 10 to 29 by axis. Of three sites it is on the one that is lowest at a charge of −2, by 0.13 and 0.91 eV in PBEsol. Its other charges were started only there, and on another site its levels may differ. Of the four sites that O has, only three were calculated.", "Aligned by the mean electrostatic potential, HSE06's valence-band top lies 0.59 eV below r²SCAN's, and its conduction-band bottom 0.30 eV above r²SCAN's, whose gap is 3.87 eV with the supercell's settings. These values leave out spin–orbit coupling, which narrows the ground state's gap by 0.03 eV. Unless it is said below, a deep level stays put while those edges move, so its depth changes by that edge's shift.", "The formation energies and levels are from single points in our DFT code with r²SCAN, at the same k-point, on the structures that VASP relaxed: the perfect cell's and the defect's at charges of +4, +3, +2, +1, 0, −1 and −2. The elements' energies are our DFT code's too, as the chemical potentials are. The structures, the spins, the orbitals that decide which states count and the relaxation that follows a capture are VASP's. So are r²SCAN's own gap and band edges above, and the energy by which the perfect crystal traps a carrier, which therefore compares only roughly with the energies here.", "The level (+4/+2) takes more than one electron at once (negative U), and there the charge +3 lies 0.52 eV higher. A charge between +2 and 0 may be stable too. The level (0/−2) takes more than one electron at once, but there the charge −1 lies 0.02 eV higher, so near that a negative U isn't shown.", "At a charge of −2, it has 2 Zn at 1.99 to 2.15 Å and 2 Te at 2.03 to 2.08 Å, where O had 2 Te at 1.92 to 2.30 Å and 1 Zn at 2.09 Å. At a charge of 0, it has 1 O at 1.25 Å, 1 Zn at 2.01 Å and 1 Te at 2.12 Å, where O had 2 Te at 1.92 to 2.30 Å and 1 Zn at 2.09 Å (of which 1 Te is now 4.14 Å away), and lies 2.0 Å off the site, and one O atom has moved 1.2 Å off its site. At a charge of +2, it has 1 O at 1.19 Å and 1 Zn at 2.07 Å, where O had 2 Te at 1.92 to 2.30 Å and 1 Zn at 2.09 Å (of which 2 Te are now 2.39 to 3.69 Å away), and lies 1.8 Å off the site, and one O atom has moved 1.1 Å off its site. At a charge of +4, it has 2 O at 1.26 to 1.30 Å and 1 Zn at 1.96 Å, where O had 2 Te at 1.92 to 2.30 Å and 1 Zn at 2.09 Å (of which 2 Te are now 2.66 to 3.61 Å away), and lies 1.3 Å off the site, and one Te atom has moved 1.3 Å away from the defect's site.", "O₂ is taken as no richer than at 1000 K and 1 bar, and all else is at 0 K. With the Fermi level near enough to the valence-band top its energy is below zero, so it would form until it had pushed the Fermi level back.", "No charge more positive than +4 was calculated, though it may reach one, so a level may be missing, and the formation energy too high. At a charge of 0 it has moved so far that it is really an interstitial beside a vacancy. Only the nearest neighbours are listed, so longer bonds may be left out. HSE06 often makes so wide a gap too narrow, by a few tenths of an eV or, in the widest, by over 2 eV, so levels may lie further from one edge or both than is given, and one just inside the true gap may be missed. The edges' error also passes into the formation energies of charged states, and of those with a shallow or localised carrier.", "With two or more holes, this defect may have a lower structure than the search found, since the atoms around it can then bond or move in more ways than were tried. So the values that this is likeliest to change aren't given, and the others are for the structures that were found."]}, "run_times": {"this_property": ["Our DFT code, r²SCAN single point, 9 runs: from 10 s (26 atoms, 24 k-points) to 59 s (78 atoms, 1 k-point, spin-polarised, charged cell) on 4 vCPUs, summing to 6.2 min.", "Our DFT code, HSE06 single point with band energies (26 atoms, 16 k-points, bands at 4 k-points): 2.2 min on 16 vCPUs (AMD EPYC).", "Our DFT code, r²SCAN single point with band energies (26 atoms, 60 k-points, bands at 4 k-points): 21 s on 4 vCPUs (Intel Xeon 6975P-C).", "Our DFT code, r²SCAN DFPT Γ-point phonons, permittivity and Born charges with their ground state (26 atoms, 24 k-points, further k-points of its own for the field's response): 78 s on 16 vCPUs (Intel Xeon).", "pydefect, finite-size charge corrections, 31 runs: 2 to 4 s each on 4 vCPUs (AMD EPYC), summing to 91 s.", "Its runs, timed or not, include those on the perfect crystal, and any on an element, but not those behind its hull of competing phases."]}}